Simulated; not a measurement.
{"formula": "Na6CdF12", "space_group": "R-3", "property": "Bader charges", "method": {"name": "r²SCAN, with Bader's analysis of the density", "program": "our DFT code", "known_error": "In our tests on over 100 crystals, our DFT code's and VASP's mean charges of an element differed by 0.01 e in the median, and by about 0.3 e at most, in perchlorates, where our DFT code's match a calculation with all the electrons."}, "notes": ["Sites are numbered by element in the order of the structure's list, and are given only where an element's atoms differ by 0.05 e or more.", "A Bader charge is not an oxidation state: in a salt it's usually smaller, and in an alloy it also counts how the atoms share the space.", "Our own script averages the atoms' charges, and gives any maximum of the density on a bond between two like atoms of a non-metal or metalloid to those atoms.", "Electrons between the atoms, as in an electride, count as an atom's unless the density has a maximum there.", "The remaining notes are on the crystal's structure and ground state.", "r²SCAN can give a metal moments that are too large, or that the real one lacks, and can choose the wrong order."], "caution": "The crystal's structure or ground state is in some doubt; see the notes after the results.", "values": {"mean_charges_e": {"Na": 0.91, "Cd": 1.63, "F": -0.59}, "charges_of_unlike_sites_e": {"F1": -0.72, "F2": -0.46}, "mean_basin_volumes_Å3": {"Na": 8.3, "Cd": 13.4, "F": 16.4}}, "structure": {"cell": {"a": 10.039, "c": 9.133}, "sites": [["Na", "18f", 0.0569, 0.4706, 0.3193], ["Cd", "3a", 0, 0, 0], ["F", "18f", 0.0478, 0.2058, 0.8883], ["F", "18f", 0.0813, 0.2481, 0.3889]], "relaxed_in": "r²SCAN", "starting_structure": "a calculated one from the Alexandria database"}, "ground_state": {"method": "r²SCAN", "program": "our DFT code", "energy_above_hull_meV_per_atom": 47, "magnetic_order": "ferromagnetic", "kind_of_order_is_decided_in_this_method": false}, "notes_on_the_results": {"notes": ["The basins leave out 2% of the cell, where the density is under 0.001 electrons per bohr³.", "The remaining notes are on the crystal's structure and ground state.", "The magnetic order is undecided, since the lowest states are too close to rank with confidence.", "The ground state's Fermi level lies about 0.2 eV below a gap of about 0.3 eV, with 1 hole between them for every 19 atoms. The crystal's carriers and moments are those of holes in its anions' p bands. A functional without exact exchange spreads such holes too far, and so can a hybrid on the same symmetric structure. A real crystal would probably trap them, on single anions or in bonds between two, and not be a magnetic metal."]}, "run_times": {"this_property": ["Our DFT code, r²SCAN single point with Bader charges (19 atoms, 325 k-points, spin-polarised): 47 s on 16 vCPUs (Intel Xeon)."]}}